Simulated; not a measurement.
{"fragment": "MoO2Cl2", "formula": "MoO2Cl2", "covered_by": "CH3*, 10 in the cell, or 7.4 a nm²", "face": "Mo₃Si(110)", "about": "Part of a network of reactions for the thermal atomic layer deposition of Mo3Si on itself. The slab was cut from the crystal at rev-vdW-DF2's lattice (a = 4.891 Å), and is 6.7 Å thick, with its lowest 44% of atoms held and Si outermost. In rev-vdW-DF2 it had the lowest surface energy of 15 endings of 5 low-index faces that aren't polar, each in its smallest cell, at chemical potentials midway between those of the film's equilibria with its two neighbouring solids. In rev-vdW-DF2's tests of this slab with Cl, CO and an adatom, a finer k-mesh than the energies' moved an energy of adsorption by up to 0.008 eV (0.5%), a wider cell (where the site was the same) by 0.005 eV (0.3%), and more held layers by 0.05 eV (3.1%), where the percentages are of those energies' mean size.", "method": "Plane-wave PAW DFT in our DFT code. rev-vdW-DF2 made the structures and vibrations, from starts that learned potentials proposed, and r²SCAN+rVV10, optB88-vdW and RPBE are single points on those structures. optB88-vdW is close kin to rev-vdW-DF2, so their agreement shows little. RPBE has no dispersion, so it binds large fragments too weakly, to the slab and to each other. A star marks what is adsorbed. Energies are electronic, with no zero-point energy unless they say so. PET-MAD ran with D3 dispersion. The slab is Mo48Si24, with its lowest 32 atoms held, in a cell of 1.35 nm² by 27.5 Å, with a dipole correction. Its k-mesh is 2×2 shifted for structures and 3×3 shifted for energies, which are extrapolated from a Gaussian smearing of 0.2 eV. Each energy had a search for lower electronic states. rev-vdW-DF2's also tested for a magnet, and the other methods have spin only where it found one. In a bond or a structure the slab's atoms are marked (s) and the layer's (l), and z is from the slab's highest atom under the layer alone. Atoms count as bonded within 1.22 times the sum of their covalent radii plus 0.1 Å, and hollows of different stacking aren't told apart. Wavenumbers are with the slab held still, so by the reduced mass the stretch of a bond to one of its atoms is too low, by up to about half where that atom is much the lighter. The layer is held still too, so the stretch of a heavy atom's bond to one of its light atoms can be several times too low. The layer's copies are spectators, and whatever the equation names is added to them. Every structure has that same count, which stay whole on the slab but are arranged anew, and its energy is taken against the layer alone, as its own search arranged it, which needn't be the lowest way. What is added can squeeze the spectators into the rest of a small cell, which can cost more than on a wide face at this coverage. Only a metal atom that is added, bare or in a complex, may bond to spectators, and not if one of its ligands is their like. Any other bond to one counts as another species, and so as another step. Whether such a layer would form, or last at a process's temperature, isn't tested here.", "the_layer_alone_in_rev-vdW-DF2": {"copies_by_their_bonds": {"C to 1 Si": 8, "C to 1 Mo": 2}}, "known_errors": ["Against 9 binding energies of H, O and small molecules on Ru, Rh and Ir, derived from measurements, the mean absolute error was 0.33 eV (29% of the mean size) in rev-vdW-DF2, 0.49 (43%) in r²SCAN+rVV10, 0.33 (29%) in optB88-vdW and 0.29 (25%) in RPBE. In rev-vdW-DF2, all of them were too strong. RPBE's error is mostly that of NH₃ and two alkanes, which it binds too weakly or not at all. In rev-vdW-DF2, 7 differences between them of over 0.2 eV (0.61 on average) were 25% off, and 100% had the right sign. So rev-vdW-DF2 missed our pass mark (0.2 eV and 25%, with differences under 50% off and 85% right in sign). Trends between faces are barely tested. No measured case had a halogen, a precursor or a large ligand, or was on Mo or a compound.", "In all 26 whole reactions that were checked against tabulated enthalpies (of metal halides, carbonyls and RuO₄), all four methods put the way from the gaseous precursor to the film too far uphill, by a mean 1.6 to 1.9 eV a molecule (47% to 57% of the mean size). Their spread doesn't show this error, and how it's shared among the steps is unknown.", "That check is of clean faces. Among spectators only two values were checked, water's binding among O on Ru and CO's barrier to burning among O on Rh (with 0.44 of a layer, against the measured 0.5), and the mean absolute error was 0.18 eV (20% of the mean size) in rev-vdW-DF2, 0.33 (37%) in r²SCAN+rVV10, 0.18 (21%) in optB88-vdW and 0.27 (30%) in RPBE. These are too few for a pass.", "A lower arrangement may exist. A fragment that is no step's reactant has seldom had such a start.", "Of 161 random states and tops on covered faces, a search twice as long from another seed found one lower by over 0.1 eV for 29 (18%), by 1.12 eV at most, and only a higher one for 25. It found one for 1 of the 2 that had none.", "In 14 random cases with no spin in the narrower cells, VASP's r²SCAN+rVV10 gave the saddles' heights over their two ends within 0.008 eV of this program's on average (1.0% of their mean size), and 0.04 eV at worst."], "search": "The learned potential PET-MAD relaxed 56 starts, and then 32 changes to the lowest. The starts brought the free molecule down onto the layer or into a hole in it, or took its poses from the clean face, so a lower form may lie behind a barrier. Some were set aside, as it broke up (1 start). Another learned potential relaxed the lowest again. DFT relaxed 6 of the proposed structures. The given state is from one that was taken from the path of a step.", "reaction": "MoO2Cl2(g) → MoO2Cl2*", "its_energy_eV": {"covered": {"rev-vdW-DF2": -1.26, "r²SCAN+rVV10": -1.64, "optB88-vdW": -1.28, "RPBE": 1.69, "range": "3.33 eV, 227% of their mean size (0.38 eV without RPBE)", "signs": "differ, but only by RPBE's"}, "clean": {"rev-vdW-DF2": -2.97, "r²SCAN+rVV10": -3.19, "optB88-vdW": -2.95, "RPBE": -0.97}}, "rise_from_the_clean_face_eV": {"rev-vdW-DF2": 1.71, "r²SCAN+rVV10": 1.55, "optB88-vdW": 1.68, "RPBE": 2.66, "range": "1.11 eV, 58% of their mean size (0.16 eV without RPBE)", "signs": "agree"}, "entrance": "PET-MAD pressed the molecule through the layer onto the slab and lifted it off in several ways, and DFT relaxed only the highest point of the lowest one or two, with the height of its centre held and springs that keep its bonds from stretching far, which can raise it. A point whose layer then moved by over 0.8 Å is passed over, so the easiest way in may be lower. It lay 5.0 Å from the slab, and at -0.32 eV against the free molecule in rev-vdW-DF2. So no clear barrier over the gas was seen, but the potential may hide one further in. The layer moved by up to 0.3 Å in that relaxation, so a point further in may lie higher.", "in_rev-vdW-DF2": {"bonded": "Mo to 3 Mo and 3 Si; Cl to 1 Si; O to 2 Mo and 1 Si (×2)", "bonded_on_the_clean_face": "Mo to 3 Mo and 3 Si; Cl to 1 Mo (×2); O to 1 Mo and 1 Si (×2)", "bonds_to_the_slab_Å": {"Mo1–Mo(s)": [2.46, 2.92, 2.97], "Mo1–Si(s)": [2.76, 2.93, 2.95], "Cl2–Si(s)": [2.38], "O4–Si(s)": [1.76], "O4–Mo(s)": [2.18, 2.21], "O5–Si(s)": [1.76], "O5–Mo(s)": [2.19, 2.2]}, "own_bonds_Å": {"Mo1–Cl2": 2.51, "Mo1–Cl3": 2.35, "Mo1–O4": 2.18, "Mo1–O5": 2.13}, "bader_charge_e": -2.75, "bader_charges_e": {"Mo1": 1.11, "Cl2": -0.6, "Cl3": -0.55, "O4": -1.36, "O5": -1.35}, "work_function_eV": {"the_layer_alone": 4.2, "with_it": 4.64}, "wavenumbers_cm-1": "70 92 99 118 146 185 192 253 328 356 376 393 458 487 614", "to_the_nearest_spectators_Å": ["O5–C(l) 2.63", "Cl2–H(l) 2.69", "Cl2–H(l) 2.91"], "structure_Å": "Mo1 0.00 0.00 0.88; Cl2 1.19 -1.73 2.25; Cl3 -1.13 0.30 2.92; O4 1.97 0.70 0.25; O5 -0.02 2.06 0.32; Mo(s) -0.68 1.40 -1.66; Mo(s) 1.33 -0.08 -1.72; Mo(s) -1.14 -1.39 -0.79; Si(s) 1.69 2.40 0.59; Si(s) -2.72 0.58 -0.07; Si(s) 1.19 -2.31 -0.05; Mo(s) 3.77 1.21 -0.88; Mo(s) -0.45 4.01 -0.60; C(l) -0.58 4.27 1.62; H(l) 3.58 -0.56 1.85; H(l) 3.21 -3.56 1.22"}, "doubts": ["Some of these results are doubtful; see the notes after them."], "notes_on_the_results": {"doubts": ["MoO2Cl2*, with the layer, moves an atom of the slab by about 0.93 Å, so it doesn't simply lie on the face as that was cut.", "On PET-MAD 12 of 112 starts of MoO2Cl2* on the clean face broke up, so it may split as it lands. Its state is only the lowest that stayed whole."]}, "run_times": ["a search for a fragment's layers with the learned potential PET-MAD (168 atoms): 8,028 s on 16 vCPUs (AMD EPYC).", "anneals by molecular dynamics, and relaxations with a learned potential, and not DFT (112 atoms): 88 s on one shared H100.", "relaxations with a learned potential, and not DFT, 2 runs (112 to 117 atoms): 1 to 2 s each on one shared H100.", "rev-vdW-DF2 relaxation of a slab in our DFT code, 11 runs (112 to 117 atoms): 105 to 549 s each on 16 vCPUs (AMD EPYC, Intel Xeon).", "rev-vdW-DF2 single point on a slab in our DFT code, with a search for lower electronic states, 5 runs (112 to 117 atoms): 97 to 1,230 s each on 16 vCPUs (AMD EPYC, Intel Xeon).", "a search for a fragment's poses with the learned potential PET-MAD (77 atoms): 791 s on 16 vCPUs (AMD EPYC).", "a search for a fragment's poses among spectators with the learned potential PET-MAD (117 atoms): 1,104 s on 16 vCPUs (AMD EPYC).", "r²SCAN+rVV10 single point on a slab in our DFT code, with a search for lower electronic states, 3 runs (112 to 117 atoms): 280 to 1,167 s each on 16 vCPUs (AMD EPYC, Intel Xeon).", "optB88-vdW single point on a slab in our DFT code, with a search for lower electronic states, 3 runs (112 to 117 atoms): 96 to 151 s each on 16 vCPUs (AMD EPYC, Intel Xeon).", "RPBE single point on a slab in our DFT code, with a search for lower electronic states, 3 runs (112 to 117 atoms): 89 to 216 s each on 16 vCPUs (AMD EPYC, Intel Xeon).", "rev-vdW-DF2 force constants of an adsorbate by finite differences in our DFT code (117 atoms): 1,203 s on 16 vCPUs (Intel Xeon).", "rev-vdW-DF2 relaxation with a molecule's height held in our DFT code, with the learned potential PET-MAD choosing the steps, 2 runs (117 atoms): 218 to 236 s each on 16 vCPUs (AMD EPYC)."]}